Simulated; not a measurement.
{"material": "amorphous La₂Si₂O₇", "defect": "Cl in place of O", "method": "These results are calculated by density functional theory, in the hybrid HSE06 unless a key names another functional. The film is modelled by 6 periodic cells, with no surface, which were chosen from 8 for a low energy, a wide gap and few dangling bonds. First the learned potential PET-MAD-S 1.6 quenched them from the melt at about 70 K/ps, with springs to keep hot anions from pairing. r²SCAN then aged each by keeping whichever of over 100 local disturbances lowered it, and r²SCAN+rVV10 relaxed it to zero stress. Plain r²SCAN then relaxed its atoms once more. Each site is a random O atom of a cell. The film only relaxes about the defect, and isn't melted or annealed with it, so an impurity that was there during growth may be bonded otherwise. Our plane-wave PAW DFT code relaxed each charge at fixed volume and spin, first in r²SCAN (500 eV) from distorted starts and from the neighbouring charges' structures, and then in HSE06 (450 eV) from the best of those, at Γ. Spin–orbit coupling and zero-point motion are left out. Charged cells have Kumagai and Oba's correction, and vertical levels that of Gake et al., both in our own code, with the film's dielectric constants from perturbation theory in r²SCAN, at Γ in one to three of its cells.", "known_error": "In our tests, mostly on vacancies, H and main-group guests in oxides and nitrides, a site's thermodynamic level in HSE06 moved by 0.05 eV in VASP at the same structures (root mean square), by 0.2 in a cell four times as large, and by 0.2 with 60% more starts, which moved a mean of six sites by 0.1. Most hardly moved, and a few by 1 eV or more. Those starts moved HSE06's vertical levels by 0.4 eV, and formation energies in both HSE06 and r²SCAN by 0.2, apart from two sites in Si₃N₄. Where we compared them, HSE06's gaps of such cells lay from about 1.5 eV under measured ones (SiO₂ and AlN) to about 1 over (Nb₂O₅), so whether a level near an edge is in a real film's gap isn't settled.", "check_against_measurements": "In HSE06, eleven vertical levels in amorphous oxides were 0.9 eV from measured absorption, photoemission and detrapping energies (root mean square), which misses our bar of 0.6, though an absorption also has the attraction that these leave out. The error in a change was 1.2 eV, against 2.1 for predicting none. HSE06's thermodynamic levels in two silicate glasses failed against redox potentials in melts: under 80% of pairs were in order, and changes were worse than predicting none. A melt compensates each charge and these cells don't, and the errors follow the defect's charge, by about 1 eV for each unit.", "definitions": "A level is the Fermi level at which two relaxed charges are equal in energy, whatever barrier lies between them. A vertical level keeps the atoms of its first charge, and has no attraction between electron and hole. Each method's edges are its own highest filled and lowest empty levels of the same cell with nothing added. They can be tail states, and they and the film's own traps can lie on the miscoordinated atoms that a fast quench leaves. U is the level at which a charge gains an electron less that at which it loses one. It is given only at sites where every carrier is on or beside the defect, so its mean needn't be the difference of the mean levels. A carrier counts as spread if under about half of it lies in a sphere of 15 atoms' volume. So small a cell can't hold a shallow, hydrogen-like state. A state with no unpaired electron is spin-restricted. Each method has its own state of each charge, which is the lowest that it found, except that one with a spread carrier has to be 0.7 eV lower to count, and one with a carrier trapped elsewhere 0.5 eV. Charges that weren't tried can be lower, as the film itself can trap further carriers. A bond is any contact within 0.45 Å of the covalent radii's sum that no third atom bridges at over 80°. Formation energies have the Fermi level at the method's own valence edge, and exchange atoms with Cl₂ molecules and O₂ molecules. They leave out what the glass itself gained, where undoing the defect shows a gain. An atom's spin or share is that in its Voronoi cell.", "charges_tried": ["+1", "0", "−1"], "site": "4 of 6", "place_angstrom": [6.94, 7.68, 5.48], "bonds_of_the_O_that_was_there_in_r2scan": "Si at 1.64, La at 2.48, La at 2.51, La at 2.56 Å", "the_host_cells_atoms_by_number_of_bonds_in_r2scan": {"La": {"7": 9, "8": 11}, "O": {"2": 6, "3": 37, "4": 27}, "Si": {"4": 20}}, "structure_before_relaxing_made_from_the_r2scan_host": {"lattice_angstrom": [[11.594, 0.433, 0.045], [0.423, 11.785, 0.27], [0.039, 0.266, 11.547]], "positions_angstrom": {"La1": [11.69, 1.93, 10.13], "La2": [5.4, 6.69, 3.81], "La3": [5.54, 3.78, 9.03], "La4": [1.68, 7.11, 2.46], "La5": [2.42, 5.55, 10.55], "La6": [10.77, 10.12, 4.49], "La7": [8.14, 5.8, 6.64], "La8": [7.86, 1.91, 0.59], "La9": [6.94, 9.87, 1.71], "La10": [2.31, 8.51, 5.87], "La11": [8.22, 9.17, 9.61], "La12": [11.23, 7.42, 8.13], "La13": [4.3, 11.31, -0.35], "La14": [8.88, 5.69, 10.52], "La15": [5.72, 9.76, 6.34], "La16": [11.24, 1.86, 6.17], "La17": [9.52, 6.13, 2.95], "La18": [7.69, 0.69, 6.08], "La19": [2.5, 3.75, 3.77], "La20": [3.79, 1.37, 6.9], "O21": [11.83, 5.57, 4.06], "O22": [1.17, 5.06, 8.59], "O23": [5.04, 6.18, 0.65], "O24": [7.42, 1.89, 9.53], "O25": [5.51, 12.78, 9.32], "O26": [6.96, 2.61, 4.5], "O27": [6.04, 2.8, 6.89], "O28": [5.96, 5.86, 8.06], "O29": [0.39, 9.15, 11.38], "O30": [3.55, 8.46, 3.29], "O31": [5.33, 1.5, 0.43], "O32": [8.02, 8.3, 3.1], "O33": [1.81, 0.94, 11.66], "O34": [9.4, 1.95, 4.73], "O35": [0.67, 3.67, 10.91], "O36": [2.05, 1.39, 5.09], "O37": [5.17, 3.83, 1.8], "O38": [0.91, 8.43, 4.11], "O39": [6.08, 4.99, 5.26], "O40": [8.93, 7.01, 8.53], "O41": [1.37, 4.0, 6.07], "O42": [10.89, 7.77, 1.8], "O43": [10.59, 5.49, 6.58], "O44": [0.71, 11.15, 8.43], "O45": [10.34, 11.55, 6.72], "O46": [8.82, 4.54, 4.57], "O47": [3.11, 2.29, 1.72], "O48": [8.54, 3.02, 2.39], "O49": [0.53, 2.5, 1.81], "O50": [6.31, 8.57, 8.31], "O51": [4.29, 7.69, 7.0], "O52": [1.46, 4.9, 1.29], "O53": [5.73, 9.53, 3.85], "O54": [9.49, 2.04, 7.83], "O55": [4.49, 10.74, 1.95], "O56": [4.0, 3.8, 10.99], "O57": [3.32, 5.77, 3.69], "O58": [3.26, 3.56, 8.01], "O59": [9.45, 9.68, 0.51], "O60": [6.91, 4.52, 11.41], "O61": [11.02, 10.83, 2.35], "O62": [8.01, 4.22, 8.55], "O63": [0.96, 11.17, 5.2], "O64": [8.16, 10.04, 5.28], "O65": [7.0, 11.34, 10.95], "O66": [2.44, 0.51, 9.03], "O67": [9.53, 3.19, 10.31], "O68": [7.12, 7.39, 10.9], "O69": [3.52, 10.73, 4.56], "O70": [10.12, 7.74, 10.82], "O71": [5.87, 11.94, 6.24], "O72": [5.31, 8.88, 0.04], "O73": [7.66, 11.35, 8.43], "O74": [1.63, 0.33, 2.7], "O75": [1.45, 7.59, 9.46], "O76": [4.32, 2.97, 4.97], "O77": [2.56, 7.76, 11.76], "O78": [3.18, 10.48, 7.41], "O79": [0.26, 9.03, 6.87], "O80": [9.88, 0.77, 11.46], "O81": [1.09, 6.57, 6.18], "O82": [2.54, 9.91, 10.04], "O83": [10.27, 9.83, 8.85], "O84": [8.49, 11.58, 1.96], "O85": [7.05, 5.7, 2.22], "O86": [4.61, 7.21, 9.77], "O87": [10.37, 4.9, 1.03], "O88": [0.79, 2.45, 7.99], "O89": [9.53, 7.72, 5.08], "Si90": [0.27, 3.86, 0.87], "Si91": [10.62, 8.49, 0.39], "Si92": [7.01, 12.23, 9.6], "Si93": [9.93, 11.14, 1.26], "Si94": [1.67, 3.8, 7.73], "Si95": [8.14, 8.49, 4.73], "Si96": [11.13, 10.62, 7.77], "Si97": [1.75, 8.6, 10.66], "Si98": [2.35, 10.9, 8.71], "Si99": [4.25, 9.9, 3.3], "Si100": [8.48, 3.08, 3.99], "Si101": [5.8, 3.42, 5.39], "Si102": [5.27, 7.3, 8.23], "Si103": [6.13, 5.0, 1.11], "Si104": [5.52, 7.63, 11.11], "Si105": [1.83, 0.02, 4.26], "Si106": [8.7, 2.83, 8.96], "Si107": [11.91, 5.7, 5.68], "Si108": [1.73, 1.4, 1.53], "Si109": [4.41, 2.76, 0.8], "Cl110": [6.94, 7.68, 5.48]}}, "gap_in_hse06_ev": 5.71, "gap_in_r2scan_ev": 4.49, "levels": [{"charges": "+1/0", "above_valence_edge_in_hse06_ev": 4.71, "below_conduction_edge_in_hse06_ev": 1.01, "above_valence_edge_in_r2scan_ev": 3.85, "notes_on_hse06": ["Here the spin changes on the atoms beside the Cl, and hardly on the Cl itself."]}, {"charges": "0/−1", "above_valence_edge_in_hse06_ev": 3.48, "below_conduction_edge_in_hse06_ev": 2.23, "above_valence_edge_in_r2scan_ev": 2.86, "notes_on_hse06": ["Here a carrier lies mainly on the film's atoms beyond the defect's first neighbours at charge −1, in a trap that the film has anyway or that the defect made."]}, {"charges": "+1/−1", "above_valence_edge_in_hse06_ev": 4.1, "below_conduction_edge_in_hse06_ev": 1.62, "above_valence_edge_in_r2scan_ev": 3.35, "notes_on_hse06": ["Here a carrier lies mainly on the film's atoms beyond the defect's first neighbours at charge −1, in a trap that the film has anyway or that the defect made."]}], "vertical_levels": [{"from_charge": "0", "to_charge": "+1", "above_valence_edge_in_hse06_ev": 1.7, "below_conduction_edge_in_hse06_ev": 4.02}, {"from_charge": "0", "to_charge": "−1", "above_valence_edge_in_hse06_ev": 5.0, "below_conduction_edge_in_hse06_ev": 0.71}], "states_in_hse06": [{"charge": "+1", "unpaired_electrons": 0, "lowest_of_the_charges_tried_at_fermi_levels": "below 4.10 eV", "formation_energy_in_hse06_ev": -0.06, "formation_energy_in_r2scan_ev": 0.73, "correction_included_in_hse06_ev": 0.18, "bonds_of_the_added_Cl": "Si at 2.19, La at 3.07, La at 3.10, La at 3.10, La at 3.32 Å", "unpaired_electrons_tried_in_either_method": [0], "starts": {"HSE06": 1, "r²SCAN": 8}, "largest_force_ev_per_angstrom": 0.01, "relaxed_positions_of_atoms_that_moved_over_0.15_angstrom": {"La2": [5.16, 6.36, 3.75], "La4": [1.52, 7.18, 2.37], "La6": [10.74, 10.45, 4.26], "La7": [8.16, 5.61, 6.65], "La9": [6.96, 10.09, 1.75], "La15": [5.43, 9.65, 6.26], "La16": [11.03, 2.03, 6.08], "La17": [9.58, 5.47, 2.94], "La18": [7.6, 0.75, 6.37], "La19": [2.38, 3.67, 3.83], "O21": [11.74, 5.34, 4.12], "O23": [5.2, 6.32, 0.71], "O26": [6.92, 2.4, 4.51], "O29": [0.42, 8.94, 11.59], "O30": [3.85, 8.47, 3.64], "O31": [5.56, 1.71, 0.64], "O32": [6.61, 7.77, 5.02], "O34": [9.22, 1.29, 4.49], "O35": [0.84, 3.6, 10.82], "O37": [5.24, 4.08, 1.9], "O38": [0.87, 8.63, 3.96], "O39": [6.26, 4.86, 5.18], "O42": [10.7, 7.54, 1.81], "O45": [10.34, 11.69, 6.87], "O46": [9.17, 3.85, 4.91], "O47": [3.21, 2.46, 1.7], "O50": [6.26, 8.51, 8.17], "O51": [4.14, 7.61, 7.03], "O52": [1.35, 5.03, 1.13], "O53": [5.83, 10.18, 3.85], "O54": [9.26, 2.2, 7.66], "O55": [4.28, 10.59, 1.88], "O56": [4.18, 3.94, 11.05], "O57": [3.01, 5.77, 3.66], "O60": [7.07, 4.59, 11.53], "O61": [11.17, 10.9, 2.13], "O63": [0.81, 11.41, 5.08], "O64": [8.43, 9.09, 3.32], "O65": [6.92, 11.53, 11.17], "O67": [9.65, 3.19, 10.2], "O71": [5.85, 11.79, 6.52], "O72": [5.46, 8.95, -0.11], "O73": [7.71, 11.4, 8.69], "O74": [1.77, 0.58, 2.76], "O78": [3.11, 10.34, 7.42], "O80": [9.92, 0.74, 11.25], "O81": [0.91, 6.61, 6.05], "O84": [8.66, 11.67, 1.89], "O85": [7.19, 5.84, 2.28], "O87": [10.37, 4.71, 0.83], "O89": [9.07, 6.96, 4.77], "Si90": [0.32, 3.85, 0.71], "Si91": [10.55, 8.37, 0.44], "Si92": [6.99, 12.32, 9.78], "Si93": [10.01, 11.14, 1.09], "Si95": [8.08, 8.17, 4.55], "Si100": [8.49, 2.67, 4.04], "Si103": [6.28, 5.14, 1.15], "Si108": [1.86, 1.52, 1.48], "Si109": [4.57, 2.93, 0.88], "Cl110": [8.52, 9.54, 6.21]}}, {"charge": "0", "unpaired_electrons": 1, "carriers": "on or beside the defect", "formation_energy_in_hse06_ev": 4.65, "formation_energy_in_r2scan_ev": 4.58, "bonds_of_the_added_Cl": "La at 2.93, La at 3.05, La at 3.12, La at 3.22 Å", "atoms_with_most_spin": [{"atom": "Si95", "spin": 0.46, "from_the_added_atom_angstrom": 2.8, "bonds": "O at 1.59, O at 1.61, O at 1.63 Å"}, {"atom": "La15", "spin": 0.1, "from_the_added_atom_angstrom": 2.9, "bonds": "O at 2.19, O at 2.37, O at 2.50, O at 2.54, O at 2.78, O at 2.84, Cl at 2.93, O at 2.94 Å"}], "other_minima": [{"uncorrected_energy_over_this_in_hse06_ev": -0.31, "unpaired_electrons": 1, "carriers": "some trapped elsewhere in the film"}], "unpaired_electrons_tried_in_either_method": [1], "starts": {"HSE06": 3, "r²SCAN": 22}, "largest_force_ev_per_angstrom": 0.029, "relaxed_positions_of_atoms_that_moved_over_0.15_angstrom": {"La2": [5.28, 6.38, 3.6], "La4": [1.4, 7.13, 2.42], "La6": [10.74, 10.43, 4.39], "La9": [6.99, 10.12, 1.81], "La15": [5.55, 9.65, 6.32], "La16": [11.03, 2.04, 6.05], "La17": [9.56, 5.36, 2.94], "La18": [7.61, 0.68, 6.35], "O23": [5.21, 6.26, 0.73], "O26": [7.05, 2.46, 4.59], "O29": [0.43, 8.88, 11.7], "O30": [4.17, 8.58, 4.09], "O31": [5.31, 1.53, 0.58], "O32": [6.78, 7.99, 2.78], "O34": [9.21, 1.1, 4.47], "O35": [0.82, 3.55, 10.83], "O36": [2.08, 1.54, 5.2], "O38": [0.96, 8.63, 4.01], "O39": [6.35, 4.93, 5.19], "O41": [1.22, 4.06, 6.09], "O42": [10.61, 7.52, 1.87], "O43": [10.49, 5.79, 6.45], "O44": [0.74, 11.1, 8.59], "O45": [10.36, 11.71, 6.95], "O46": [9.5, 3.64, 4.76], "O47": [3.08, 2.46, 1.72], "O51": [4.16, 7.67, 7.09], "O52": [1.29, 5.0, 1.11], "O53": [5.97, 10.45, 3.99], "O54": [9.21, 2.23, 7.58], "O55": [4.34, 10.48, 2.01], "O57": [3.12, 5.82, 3.5], "O60": [6.86, 4.46, 11.25], "O61": [11.18, 10.92, 2.24], "O63": [0.89, 11.41, 5.21], "O64": [8.68, 9.47, 3.55], "O65": [6.99, 11.57, 11.16], "O67": [9.61, 3.17, 10.15], "O69": [3.47, 10.89, 4.66], "O71": [5.82, 11.8, 6.6], "O72": [5.42, 8.96, -0.12], "O73": [7.7, 11.41, 8.69], "O74": [1.69, 0.55, 2.79], "O76": [4.41, 3.14, 4.85], "O77": [2.67, 7.7, 11.86], "O78": [3.15, 10.38, 7.53], "O80": [9.96, 0.73, 11.3], "O82": [2.48, 9.9, 10.22], "O84": [8.67, 11.74, 1.88], "O85": [7.35, 5.44, 2.01], "O87": [10.32, 4.69, 0.79], "O89": [8.56, 6.88, 4.48], "Si90": [0.27, 3.81, 0.7], "Si91": [10.51, 8.36, 0.5], "Si92": [6.98, 12.34, 9.76], "Si95": [7.81, 8.22, 4.02], "Si97": [1.77, 8.53, 10.83], "Si99": [4.45, 10.1, 3.55], "Si100": [8.6, 2.52, 3.98], "Si103": [6.23, 4.97, 0.99], "Si105": [1.82, 0.2, 4.34], "Cl110": [8.47, 9.45, 6.46]}}, {"charge": "−1", "unpaired_electrons": 0, "carriers": "some trapped elsewhere in the film", "lowest_of_the_charges_tried_at_fermi_levels": "above 4.10 eV", "formation_energy_in_hse06_ev": 8.13, "formation_energy_in_r2scan_ev": 7.43, "correction_included_in_hse06_ev": 0.14, "bonds_of_the_added_Cl": "La at 2.96, La at 2.98, La at 3.04, La at 3.14, La at 3.41 Å", "trapped_pairs": [{"what": "a pair of electrons", "mainly_on": [{"atom": "Si95", "share": 0.44, "from_the_added_atom_angstrom": 3.2, "bonds": "O at 1.63, O at 1.65, O at 1.73 Å"}, {"atom": "La9", "share": 0.1, "from_the_added_atom_angstrom": 5.0, "bonds": "O at 2.33, O at 2.35, O at 2.42, O at 2.60, O at 2.63, O at 2.84, O at 2.87 Å"}]}], "other_minima": [{"uncorrected_energy_over_this_in_hse06_ev": 0.15, "unpaired_electrons": 0}], "unpaired_electrons_tried_in_either_method": [0, 2], "starts": {"HSE06": 2, "r²SCAN": 27}, "largest_force_ev_per_angstrom": 0.021, "relaxed_positions_of_atoms_that_moved_over_0.15_angstrom": {"La2": [5.32, 6.38, 3.65], "La4": [1.49, 7.11, 2.5], "La6": [10.63, 10.34, 4.39], "La7": [8.02, 6.12, 6.62], "La8": [7.88, 1.83, 0.46], "La9": [6.99, 10.01, 1.87], "La15": [5.59, 9.57, 6.27], "La16": [11.03, 2.01, 6.05], "La17": [9.62, 5.32, 2.96], "La18": [7.64, 0.64, 6.37], "La19": [2.46, 3.69, 3.9], "La20": [3.79, 1.27, 7.0], "O23": [5.24, 6.25, 0.78], "O24": [7.37, 2.03, 9.5], "O26": [7.09, 2.41, 4.59], "O28": [5.77, 5.86, 7.97], "O29": [0.43, 8.96, 11.63], "O30": [3.86, 8.46, 3.78], "O31": [5.24, 1.52, 0.55], "O32": [6.65, 7.73, 5.18], "O34": [9.19, 0.99, 4.45], "O35": [0.82, 3.55, 10.82], "O36": [2.05, 1.45, 5.26], "O38": [0.85, 8.57, 4.06], "O39": [6.37, 4.86, 5.2], "O41": [1.21, 4.04, 6.11], "O42": [10.72, 7.53, 1.85], "O43": [10.47, 5.77, 6.47], "O44": [0.75, 11.09, 8.67], "O45": [10.39, 11.74, 7.03], "O46": [9.6, 3.51, 4.66], "O47": [3.04, 2.49, 1.7], "O48": [8.58, 2.8, 2.39], "O51": [4.07, 7.75, 7.2], "O52": [1.28, 5.0, 1.11], "O53": [5.8, 10.22, 3.89], "O54": [9.17, 2.27, 7.53], "O55": [4.17, 10.53, 1.94], "O57": [3.15, 5.71, 3.57], "O61": [11.14, 10.88, 2.25], "O62": [7.91, 4.38, 8.54], "O63": [0.83, 11.35, 5.18], "O64": [8.49, 9.44, 3.67], "O65": [7.0, 11.62, 11.19], "O67": [9.59, 3.18, 10.1], "O69": [3.38, 10.8, 4.62], "O71": [5.87, 11.76, 6.51], "O72": [5.5, 8.93, -0.01], "O73": [7.71, 11.39, 8.72], "O74": [1.67, 0.61, 2.83], "O76": [4.43, 3.01, 4.87], "O77": [2.65, 7.71, 11.88], "O80": [9.92, 0.71, 11.32], "O82": [2.55, 9.88, 10.2], "O83": [10.37, 9.81, 9.03], "O84": [8.63, 11.66, 1.89], "O85": [7.31, 5.4, 2.14], "O87": [10.31, 4.7, 0.75], "O88": [0.64, 2.43, 7.97], "O89": [8.86, 6.89, 4.4], "Si90": [0.26, 3.83, 0.69], "Si91": [10.57, 8.35, 0.49], "Si92": [6.98, 12.34, 9.76], "Si95": [7.75, 8.0, 3.87], "Si96": [11.15, 10.66, 7.93], "Si97": [1.79, 8.55, 10.83], "Si98": [2.36, 10.84, 8.85], "Si99": [4.27, 9.99, 3.44], "Si100": [8.63, 2.42, 3.94], "Si101": [5.93, 3.32, 5.37], "Si102": [5.15, 7.31, 8.31], "Si105": [1.77, 0.14, 4.36], "Si106": [8.62, 2.97, 8.83], "Cl110": [8.54, 9.49, 6.56]}}]}